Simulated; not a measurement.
{"formula": "Ca2AuZn4Ge3", "space_group": "P-4m2", "property": "relaxed structure and formation energy", "method": {"name": "r²SCAN", "program": "dft", "known_error": "On alloys and other crystals with few anions or none in our tests, it missed measured formation enthalpies by 0.05 eV per atom and volumes by 1.5% on average. Its competing phases and elements may have used any of our builds. Put on one zero, their energies agreed within 0.13 meV per atom in nine of ten, but about one magnetic run in fifty ended in another state."}, "notes": ["A learned potential took the relaxation's first steps, and DFT finished it. No distortion of lower symmetry was looked for, except any that an order of spins or orbitals brings, so the crystal may be unstable against one.", "The values with spin–orbit coupling rest on a further run, with no atom moved. All the others leave it out.", "The hull is built from a list of measured and predicted phases of these elements, in the same method. Most of those were relaxed by a learned potential and then loosely by DFT, which in a few left the potential's cell as it was.", "In our tests the cohesive energies of 22 transition metals missed by 0.4 eV per atom on average, and a compound carries its elements' errors in proportion.", "The states at the Fermi level are averaged over about 0.1 eV.", "A label such as Zn1 counts that element's sites, in the structure's order.", "The formation energy is relative to fcc Ca, fcc Au, hcp Zn and diamond Ge.", "Our list of phases has no other structure of this formula, so none was compared."], "structure": {"cell": {"a": 4.18, "c": 10.854}, "sites": [["Ca", "2g", 0, 0.5, 0.2508], ["Au", "1a", 0, 0, 0], ["Zn", "1c", 0.5, 0.5, 0.5], ["Zn", "1d", 0, 0, 0.5], ["Zn", "2g", 0, 0.5, 0.8601], ["Ge", "1b", 0.5, 0.5, 0], ["Ge", "2g", 0, 0.5, 0.6365]], "relaxed_in": "r²SCAN", "before_relaxation": {"source": "a calculated one from the Alexandria database", "space_group": "P-4m2", "cell": {"a": 4.219, "c": 11.034}, "sites": [["Ca", "2g", 0, 0.5, 0.2506], ["Au", "1a", 0, 0, 0], ["Zn", "1c", 0.5, 0.5, 0.5], ["Zn", "1d", 0, 0, 0.5], ["Zn", "2g", 0, 0.5, 0.8595], ["Ge", "1b", 0.5, 0.5, 0], ["Ge", "2g", 0, 0.5, 0.6371]]}}, "values": {"formation_energy_eV_per_atom": -0.426, "energy_above_hull_meV_per_atom": 26, "cohesive_energy_eV_per_atom": 2.94, "band_gap_eV": 0.0, "states_at_fermi_level_per_eV_per_atom": 0.23, "unenhanced_sommerfeld_coefficient_mJ_per_K2_per_mol_of_atoms": 0.55, "density_g_per_cm3": 6.62, "volume_Å3_per_atom": 18.97, "magnetic_order": "none", "formation_energy_with_spin_orbit_eV_per_atom": -0.43, "band_gap_with_spin_orbit_eV": 0.0, "states_at_fermi_level_with_spin_orbit_per_eV_per_atom": 0.24, "dimensions_of_bonding": 3, "is_polar": false, "nearest_neighbours_Å": {"Zn–Ge": 2.43, "Au–Zn": 2.58, "Ca–Zn": 3.19}, "neighbours": {"Ca": "8 Zn (4 at 3.19 and 4 at 3.42 Å), 6 Ge (4 at 3.20 and 2 at 3.43 Å) and 2 Au at 3.43 Å", "Au": "4 Zn at 2.58 Å, 4 Ge at 2.96 Å and 4 Ca at 3.43 Å [distorted cuboctahedron]", "Zn1 and Zn2": "4 Ge at 2.56 Å, 4 Zn at 2.96 Å and 4 Ca at 3.42 Å", "Zn3": "3 Ge (1 at 2.43 and 2 at 2.58 Å), 2 Au at 2.58 Å and 4 Ca at 3.19 Å", "Ge1": "4 Zn at 2.58 Å, 4 Au at 2.96 Å and 4 Ca at 3.43 Å [distorted cuboctahedron]", "Ge2": "5 Zn (1 at 2.43 and 4 at 2.56 Å) and 4 Ca at 3.20 Å"}, "lowest_mixture_of_other_formulas": [{"formula": "CaAuZn2Ge", "space_group": "I4mm", "share_of_atoms": 0.5, "formation_energy_eV_per_atom": -0.512, "structure_is_by_analogy": true}, {"formula": "Ca2Zn6Ge3", "space_group": "P-62m", "share_of_atoms": 0.275, "formation_energy_eV_per_atom": -0.373, "structure_is_from": "OQMD"}, {"formula": "CaZnGe", "space_group": "P6_3/mmc", "share_of_atoms": 0.15, "formation_energy_eV_per_atom": -0.624, "structure_is_from": "the Materials Project"}, {"formula": "Ge", "share_of_atoms": 0.075}], "energy_above_that_mixture_meV_per_atom": 26}, "notes_on_the_results": {"notes": ["No lower state came from starting with parallel spins."]}, "run_times": {"relaxation_and_ground_state": ["The learned potential PET-MAD, first guess at the structure, which DFT may not use (10 atoms): 9 s on 4 vCPUs (Intel Xeon).", "r²SCAN single point, 5 runs (10 atoms): from 11 s (196 k-points, light settings) to 31 s (432 k-points) on 4 vCPUs (AMD EPYC), summing to 1.7 min.", "r²SCAN relaxation (10 atoms, 196 k-points, 6 steps): 24 s on 4 vCPUs (AMD EPYC).", "r²SCAN single point with band energies (10 atoms, 256 k-points, bands at 115 k-points): 14 s on 16 vCPUs (AMD EPYC).", "r²SCAN single point with density of states (10 atoms, 147 k-points, 1,176-point k-mesh for the density of states): 29 s on 4 vCPUs (AMD EPYC).", "r²SCAN+SOC single point with density of states (10 atoms, 147 k-points, 1,176-point k-mesh for the density of states): 44 s on 16 vCPUs (AMD EPYC).", "Together these used 26 vCPU-minutes."]}}